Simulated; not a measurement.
{"formula": "NiCuAu4", "space_group": "C2/m", "property": "relaxed structure and formation energy", "method": {"name": "r²SCAN", "program": "our DFT code", "known_error": "On magnetic metals in our tests, it missed measured formation enthalpies by 0.08 eV per atom and volumes by 2% on average. Its competing phases and elements may have used any of our builds. Put on one zero, their energies agreed within 0.13 meV per atom in nine of ten, but about one magnetic run in fifty ended in another state."}, "notes": ["A learned potential took the relaxation's first steps, and DFT finished it. No distortion of lower symmetry was looked for, except any that an order of spins or orbitals brings, so the crystal may be unstable against one.", "The values with spin–orbit coupling rest on a further run, with no atom moved and the spins started along c. All the others leave it out. In our tests on six compounds, our DFT code and VASP differed by 0.01 eV per atom on average in the coupling's effect on the formation energy.", "The hull is built from a list of measured and predicted phases of these elements, in the same method. Most of those were relaxed by a learned potential and then loosely by DFT, which in a few left the potential's cell as it was.", "In our tests the cohesive energies of 22 transition metals missed by 0.4 eV per atom on average, and a compound carries its elements' errors in proportion.", "The states at the Fermi level are averaged over about 0.1 eV.", "A label such as Au1 counts that element's sites, in the structure's order.", "The formation energy is relative to ferromagnetic fcc Ni, fcc Cu and fcc Au.", "Our list of phases has no other structure of this formula, so none was compared.", "r²SCAN can give a metal moments that are too large, or that the real one lacks, and can choose the wrong order."], "caution": "Some of these results are doubtful; see the notes after them.", "structure": {"cell": {"a": 14.031, "b": 2.856, "c": 4.99, "beta": 110.29}, "sites": [["Ni", "2a", 0, 0, 0], ["Cu", "2d", 0, 0.5, 0.5], ["Au", "4i", 0.1565, 0, 0.8217], ["Au", "4i", 0.3443, 0, 0.6803]], "relaxed_in": "r²SCAN", "before_relaxation": {"source": "a calculated one from the Alexandria database", "space_group": "C2/m", "cell": {"a": 14.274, "b": 2.893, "c": 4.997, "beta": 110.36}, "sites": [["Ni", "2a", 0, 0, 0], ["Cu", "2d", 0, 0.5, 0.5], ["Au", "4i", 0.157, 0, 0.8237], ["Au", "4i", 0.3434, 0, 0.6783]]}}, "values": {"formation_energy_eV_per_atom": 0.065, "energy_above_hull_meV_per_atom": 89, "cohesive_energy_eV_per_atom": 3.64, "band_gap_eV": 0.0, "states_at_fermi_level_per_eV_per_atom": 0.36, "unenhanced_sommerfeld_coefficient_mJ_per_K2_per_mol_of_atoms": 0.86, "density_g_per_cm3": 16.11, "volume_Å3_per_atom": 15.63, "magnetic_order": "ferromagnetic", "kind_of_order_is_decided_in_this_method": false, "net_moment_μB_per_formula_unit": 0.59, "formation_energy_with_spin_orbit_eV_per_atom": 0.054, "band_gap_with_spin_orbit_eV": 0.0, "states_at_fermi_level_with_spin_orbit_per_eV_per_atom": 0.39, "dimensions_of_bonding": 3, "is_polar": false, "nearest_neighbours_Å": {"Ni–Au": 2.63, "Cu–Au": 2.64}, "neighbours": {"Ni": "6 Au (4 at 2.63 and 2 at 2.64 Å), 2 Ni at 2.86 Å and 4 Cu at 2.87 Å [cuboctahedron]", "Cu": "6 Au at 2.64 Å, 2 Cu at 2.86 Å and 4 Ni at 2.87 Å [cuboctahedron]", "Au1": "1 Ni at 2.64 Å, 2 Cu at 2.64 Å and 9 Au at 2.86 to 2.97 Å [cuboctahedron]", "Au2": "2 Ni at 2.63 Å, 1 Cu at 2.64 Å and 9 Au at 2.86 to 3.00 Å [cuboctahedron]"}, "lowest_mixture_of_other_formulas": [{"formula": "CuAu2", "space_group": "I4/mmm", "share_of_atoms": 0.5, "formation_energy_eV_per_atom": -0.046, "structure_is_from": "Alexandria"}, {"formula": "Au", "share_of_atoms": 0.333}, {"formula": "Ni", "share_of_atoms": 0.167}], "energy_above_that_mixture_meV_per_atom": 89}, "notes_on_the_results": {"notes": ["The magnetic order is undecided, since the lowest states are too close to rank with confidence."]}, "run_times": {"relaxation_and_ground_state": ["The learned potential PET-OMat, first guess at the structure, which DFT may not use (6 atoms): 7 s on 4 vCPUs (AMD EPYC).", "Our DFT code, r²SCAN single point, 9 runs (6 atoms): from 18 s (135 k-points, spin-polarised) to 49 s (450 k-points, spin-polarised, light settings) on 4 vCPUs (Intel Xeon), summing to 5.5 min.", "Our DFT code, r²SCAN single point, 10 runs (spin-polarised): from 19 s (12 atoms, 196 k-points, light settings) to 2.1 min (24 atoms, 120 k-points, light settings) on 16 vCPUs (Intel Xeon), summing to 8.9 min.", "Our DFT code, r²SCAN relaxation, 4 runs (spin-polarised): from 25 s (6 atoms, 405 k-points, 5 steps) to 58 s (12 atoms, 192 k-points, 5 steps) on 16 vCPUs (Intel Xeon), summing to 2.9 min.", "Our DFT code, r²SCAN single point with band energies (6 atoms, 972 k-points, bands at 677 k-points, spin-polarised): 42 s on 16 vCPUs (Intel Xeon).", "Our DFT code, r²SCAN single point with density of states (6 atoms, 200 k-points, 1,600-point k-mesh for the density of states, spin-polarised): 21 s on 16 vCPUs (Intel Xeon).", "Our DFT code, r²SCAN+SOC single point with density of states (6 atoms, 200 k-points, 1,600-point k-mesh for the density of states): 64 s on 16 vCPUs (Intel Xeon).", "Together these used 4.1 vCPU-hours."]}}